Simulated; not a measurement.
{"formula": "NaTlRuF6", "space_group": "P312", "property": "Mössbauer parameters", "of": {"nucleus": "99Ru"}, "method": {"name": "r²SCAN", "program": "dft", "known_error": "In our tests its isomer shifts missed 11 measured ones by 0.06 mm/s on average, of a range of 1.9."}, "notes": ["The parameters are for atoms at rest. Velocities are for the γ ray of 89.4 keV. The coupling is eQVzz, for the excited level's tabulated quadrupole moment Q of +231 mb (Stone, IAEA, INDC(NDS)-0833, 2021).", "The hyperfine field rests on the calculated magnetic order, leaves out its orbital and dipolar parts, which can be as large, and isn't given as a value. In our tests on two oxides, with parallel spins, it was 0.9 and 2.9 times the measured one.", "The isomer shift is against Ru metal, from the density at the nucleus by a straight line that is fitted to the measured shifts of 11 sites. Four of those are complex ions, which we calculated in salts of our own choice. We haven't compared this nucleus's calculated couplings with measured ones.", "Spin–orbit coupling is left out, which can move the gradients at and beside Tl. In our tests it moved some heavy elements' by next to nothing, and Bi's in Bi₂Se₃ by over half.", "The gradients are those of the magnetic state, whose order, uneven filling of the orbitals or slight distortion can give a site a gradient or an asymmetry that the structure's symmetry forbids.", "The gradient at Ru depends on how its open d shell is filled, which spin–orbit coupling, left out here, can change. In our tests on four salts of Fe with nearly degenerate d orbitals, the splittings were mostly 1.6 to 3 times too large.", "The remaining notes are on the crystal's structure and ground state.", "The magnetic orders were compared without spin–orbit coupling, which is strong on Ru, and can change which is lowest.", "r²SCAN can choose the wrong magnetic order, or give one to a crystal that really has none."], "caution": "The crystal's structure or ground state is in some doubt; see the notes after the results.", "structure": {"cell": {"a": 5.679, "c": 5.793}, "sites": [["Na", "1a", 0, 0, 0], ["Tl", "1d", "1/3", "2/3", 0.5], ["Ru", "1e", "2/3", "1/3", 0], ["F", "6l", 0.3818, 0.0603, 0.81]], "relaxed_in": "r²SCAN", "starting_structure": "a calculated one from the Alexandria database"}, "values": {"sites": {"Ru": {"isomer_shift_mm_per_s": -0.34, "quadrupole_coupling_mm_per_s": 1.95, "Vzz_1e21_V_per_m2": 25.1, "asymmetry": 0.08, "Vzz_axis": "at 43° to its shortest bond (to F)", "contact_hyperfine_field_T": null}}}, "ground_state": {"method": "r²SCAN", "program": "dft", "energy_above_hull_meV_per_atom": 28, "magnetic_order": "ferromagnetic", "kind_of_order_is_decided_in_this_method": false}, "notes_on_the_results": {"notes": ["At Ru the calculation gives a contact hyperfine field of −42.1 T, counted as positive along the crystal's net spin moment.", "By Löwdin's projections, Ru's d orbitals hold 5.86 electrons, and dxy + dx²−y² − (dxz + dyz)/2 − dz² is +0.69, with z along the axis of Vzz. These counts move charge from anions to cations, so they compare only between sites with like neighbours, and to about 0.03 electron. A positive imbalance makes Vzz more positive, but uneven p orbitals, which aren't counted, often outweigh it.", "The remaining notes are on the crystal's structure and ground state.", "The magnetic order is undecided, since the lowest states are too close to rank with confidence.", "A distortion to a lower symmetry strains the crystal by up to 0.6% and shifts atoms by up to 0.04 Å, which is averaged out in the structure that is given.", "Without a U, the gap in r²SCAN of a compound with moments on an open d shell can be several times too narrow."]}, "run_times": {"this_property": ["r²SCAN single point with electric field gradients (9 atoms, 240 k-points, spin-polarised): 24 s on 16 vCPUs (Intel Xeon).", "r²SCAN single point (9 atoms, 240 k-points, spin-polarised): 26 s on 16 vCPUs (Intel Xeon).", "Together these used 13 vCPU-minutes."]}}